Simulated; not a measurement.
{"formula": "Cs4OBr2", "space_group": "I4/mmm", "property": "relaxed structure and formation energy", "method": {"name": "r²SCAN+rVV10", "program": "dft"}, "notes": ["A learned potential took the relaxation's first steps, and DFT finished it. No distortion of lower symmetry was looked for, except any that an order of spins or orbitals brings, so the crystal may be unstable against one.", "The hull is built from a list of measured and predicted phases of these elements, in the same method. Most of those were relaxed by a learned potential and then loosely by DFT, which in a few left the potential's cell as it was.", "A label such as Cs1 counts that element's sites, in the structure's order.", "The formation energy is relative to bcc Cs, O₂ molecules and solid Br₂.", "Our list of phases has no other structure of this formula, so none was compared."], "caution": "Some of these results are doubtful; see the notes after them.", "structure": {"cell": {"a": 5.692, "c": 17.939}, "sites": [["Cs", "4c", 0, 0.5, 0], ["Cs", "4e", 0, 0, 0.1545], ["O", "2a", 0, 0, 0], ["Br", "4e", 0, 0, 0.3612]], "relaxed_in": "r²SCAN+rVV10", "before_relaxation": {"source": "a calculated one, made by putting other elements into a structure from the Materials Project or the Crystallography Open Database and relaxing it with the learned potential PET-OMat", "space_group": "I4/mmm", "cell": {"a": 5.889, "c": 18.284}, "sites": [["Cs", "4c", 0, 0.5, 0], ["Cs", "4e", 0, 0, 0.1537], ["O", "2a", 0, 0, 0], ["Br", "4e", 0, 0, 0.3615]]}}, "values": {"formation_energy_eV_per_atom": -1.66, "energy_above_hull_meV_per_atom": 54, "cohesive_energy_eV_per_atom": 2.93, "band_gap_eV": 0.88, "gap_is_direct": true, "least_direct_gap_eV": 0.88, "density_g_per_cm3": 4.04, "volume_Å3_per_atom": 41.51, "magnetic_order": "none", "dimensions_of_bonding": 3, "is_polar": false, "nearest_neighbours_Å": {"Cs–O": 2.77, "Cs–Br": 3.71}, "neighbours": {"Cs1": "2 O at 2.85 Å (180° apart) and 4 Br at 3.78 Å [CsO₂Br₄ octahedron, angles 82 to 98°]", "Cs2": "1 O at 2.77 Å, 5 Br (1 at 3.71 and 4 at 4.03 Å) and 4 Cs at 3.97 Å [CsOBr₅ octahedron, uneven bonds, angles 86 to 94°]", "O": "6 Cs (2 at 2.77 and 4 at 2.85 Å)", "Br": "9 Cs (1 at 3.71, 4 at 3.78 and 4 at 4.03 Å)"}, "lowest_mixture_of_other_formulas": [{"formula": "Cs3OBr", "space_group": "P6_3/mmc", "share_of_atoms": 0.714, "formation_energy_eV_per_atom": -1.576, "structure_is_from": "the Materials Project"}, {"formula": "CsBr", "space_group": "Pm-3m", "share_of_atoms": 0.286, "formation_energy_eV_per_atom": -2.06, "structure_is_from": "the Materials Project"}], "energy_above_that_mixture_meV_per_atom": 54}, "notes_on_the_results": {"notes": ["The relaxed crystal is itself among the listed phases, one built by analogy with a form of Rb₄OBr₂.", "No moments survive from a start with parallel spins.", "The band gap is direct, at Γ.", "At its size, the gap in r²SCAN+rVV10 is typically 20 to 40% too narrow, by our tests, and can be under half the real one."], "on_the_method": {"known_error": "On compounds with a large volume per atom in our tests, it missed measured formation enthalpies by 0.06 eV per atom and volumes by 1.7% on average. Its competing phases and elements may have used any of our builds. Put on one zero, their energies agreed within 0.13 meV per atom in nine of ten, but about one magnetic run in fifty ended in another state."}}, "run_times": {"relaxation_and_ground_state": ["The learned potential PET-MAD, first guess at the structure, which DFT may not use (7 atoms): 11 s on 4 vCPUs (AMD EPYC).", "r²SCAN+rVV10 single point (7 atoms, 32 k-points, spin-polarised): 12 s on 4 vCPUs (Intel Xeon).", "r²SCAN+rVV10 relaxation (7 atoms, 75 k-points, 7 steps): 17 s on 4 vCPUs (Intel Xeon).", "r²SCAN+rVV10 relaxation (7 atoms, 147 k-points, 2 steps): 6 s on 16 vCPUs (Intel Xeon).", "r²SCAN+rVV10 single point with band energies, 2 runs (7 atoms, 72 k-points): 9 s (bands at 3 k-points) and 19 s (bands at 58 k-points) on 4 vCPUs (Intel Xeon).", "Together these used 6.1 vCPU-minutes."]}}